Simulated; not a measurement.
{"formula": "Mg4TaPd15", "space_group": "P4/mmm", "property": "orbital make-up of the electronic states", "method": {"name": "r²SCAN, with Löwdin's projections of the states", "program": "our DFT code", "known_error": "In our tests on 61 crystals, our DFT code and VASP agreed within 0.05 eV on a centre and 1 point on a share nine times in ten, but another choice of orbitals often changes a share by 10 to 60% of itself, and typically moves a centre by 0.1 eV, or by 0.3 for an early metal's d and 0.7 for a metal's p."}, "notes": ["Our DFT code projects the states on free atoms' orbitals, made orthogonal by Löwdin's method, and our own script averages over energy, so counts and shares are approximate.", "A shell's centre is the mean energy of the middle 80% of its filled states, over all its element's atoms, and its marks are the means around their 10% and 90% points. Its count includes its share of the bonds, so a formally empty shell has one too.", "Energies are from the Fermi level, and states are counted down to −12 eV, or −17 for Ta 5d. A shell may have gaps between its marks, so its centre is a mean and needn't be a level. Weight in a distant band can pull a mark far out, and the centre too.", "Densities of states are of both spins, and are converged to about 5%, except beside narrow peaks and in dips. Those at the Fermi level are averaged over about 0.1 eV, so beside a steep edge they take in its tail.", "The rest of the states lies in shells that aren't named, such as most elements' outer s, or in no orbital, as between the atoms. Most metals' empty p shells aren't projected on, so their neighbours' counts and shares take in part of that weight.", "These states are calculated without spin–orbit coupling, which would split Ta 5d."], "structure": {"cell": {"a": 3.932, "c": 19.666}, "sites": [["Mg", "2g", 0, 0, 0.2011], ["Mg", "2g", 0, 0, 0.3994], ["Ta", "1a", 0, 0, 0], ["Pd", "1c", 0.5, 0.5, 0], ["Pd", "2e", 0, 0.5, 0.5], ["Pd", "2h", 0.5, 0.5, 0.1989], ["Pd", "2h", 0.5, 0.5, 0.4008], ["Pd", "4i", 0, 0.5, 0.0967], ["Pd", "4i", 0, 0.5, 0.3001]], "relaxed_in": "r²SCAN", "starting_structure": "a calculated one from the Alexandria database"}, "values": {"filled_shells": {"Ta 5d": {"electrons_per_atom": 3.6, "centre_eV": -3.38, "lower_mark_eV": -5.4, "upper_mark_eV": -0.6}, "Pd 4d": {"electrons_per_atom": 9.4, "centre_eV": -2.7, "lower_mark_eV": -4.6, "upper_mark_eV": -0.9}}, "states_at_the_fermi_level_per_eV_per_atom": 0.73, "mean_states_per_eV_per_atom_in_ranges_from_the_fermi_level": {"−1.5 to 0 eV": 1.2, "−0.3 to 0 eV": 0.96, "0 to 0.3 eV": 0.53, "0 to 1.5 eV": 0.3}, "shares_at_the_fermi_level_percent": {"Pd 4d": 75, "Ta 5d": 5, "the rest": 20}, "states_at_the_fermi_level_per_eV_per_atom_of_its_element": {"Ta 5d": 0.69, "Pd 4d": 0.73}}, "ground_state": {"method": "r²SCAN", "program": "our DFT code", "energy_above_hull_meV_per_atom": 16, "magnetic_order": "none"}, "notes_on_the_results": {"notes": ["Within 1.5 eV of the Fermi level the density of states, per eV and atom and averaged over about 0.1 eV, is highest (2.20) at the lower end of that range. Within 1.5 eV of the Fermi level it is lowest (0.16) at +0.85 eV."]}, "run_times": {"this_property": ["Our DFT code, r²SCAN single point with density of states (20 atoms, 243 k-points, 1,156-point k-mesh for the density of states): 76 s on 16 vCPUs (Intel Xeon)."]}}